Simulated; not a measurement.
{"film": "amorphous HfSiO₄", "gas": "H₂S", "bond": "Si–O", "reaction": "Si–O + H₂S → Si–SH + H–O", "method": "Plane-wave PAW DFT in VASP 6.6.1, at Γ, in fixed periodic cells with one molecule and no spin. The learned potential PET-MAD, with D3(BJ), proposed paths from each bond's roomiest sides, chose the bonds that DFT repeats, and chose the optimiser's steps. r²SCAN+rVV10 converged every minimum and saddle on its own forces at 400 eV, and relaxed down both sides of each saddle. Vibrations, and the energies that an outcome or a doubt quotes, are also at those settings. The other energies are single points at those structures, at 600 eV and with harder PAW datasets for most non-metals, in r²SCAN+rVV10, r²SCAN, rev-vdW-DF2 and PBE0-D3(BJ), of which the last three may prefer other structures. The top and the products were also tried as a triplet and with opposed spins, in r²SCAN+rVV10.", "cells": "The film is modelled by 6 periodic cells, with no surface, which were chosen from 8 for a low energy, a wide gap and few dangling bonds. First the learned potential PET-MAD-S 1.6 quenched them from the melt at a median of about 70 K/ps, with springs to keep hot anions from pairing. r²SCAN, in an earlier build of our DFT code, then aged each by keeping whichever of over 100 local disturbances lowered it, and r²SCAN+rVV10 relaxed it to zero stress. This record uses 3 of them, with their atoms relaxed again in VASP.", "atoms_in_a_cell": {"Hf": 18, "O": 72, "Si": 18}, "check_against_measurements": "These reactions missed our check against the literature, which is thin, and covers only H₂O and H₂ at Si–O, Ge–O, Si–Si and Si–N. With zero-point energies, r²SCAN+rVV10's lowest energies of reaction were 0.5 to 1.6 eV under four measured enthalpies, in silica, a sodium silicate and amorphous silicon, with one sign right. That mean error of 1.1 eV, or 530% of their size, misses both our first mark of 35% and the looser 0.3 eV that replaced it. Looking afterwards, we found each measured value between our lowest and typical ones, so these quickly made cells' most strained bonds are probably weaker than those that such measurements see. Only two of three measured orders were right, as H₂ came out harder to free from silicon than from its nitride. Two barriers met their mark of 25% on average, which says little: H₂'s release from silicon was 36% too high, and SiO₂'s typical barrier for H₂O matched a value that a model only extrapolates from the growth of cracks.", "known_errors": "In 14 such reactions of small molecules, all four functionals put the top too low against CCSD(T), by 0.16 to 0.23 eV on average (12 to 18%). So their agreement doesn't bound the error, and a rate may be 10³ to 10⁴ times too high at 25 °C, though tunnelling would raise the true one. Their energies of reaction were 0.03 to 0.05 eV off (4 to 8%). At 26 bonds in films, none of them a sulphide or selenide, our second DFT code agreed in r²SCAN+rVV10 to about 0.01 eV (1 to 2%). So did a 2×2×2 mesh, but for In₂O₃ and silicon's Si–Si, where it was 0.05 to 0.08 eV higher (3 to 13%). The search can miss the molecule's lowest pose near a bond, which leaves a barrier too low. The rest is by the learned potential. In a cell twice as wide, tops moved by 0.05 eV on average (3%) and products by 0.08 eV (13%), mostly down. The choice of random bonds leaves a typical value unsure by about 0.2 eV (11% of a top, and 27% of an energy of reaction), and a lowest value depends on these cells' few most strained bonds. The search is less sure in a film with a metal. In three of six such cases, twice the effort found a top or products 0.3 to 0.4 eV lower (about half the lowest values' mean size). It moved medians by up to 0.4 eV (45% of their mean size) for H₂O, and by up to 1.9 eV (160%) for HBr in Al₂O₃, so a large molecule's typical values in a dense film mean little.", "definitions": "The molecule H–Y splits across one of the film's bonds M–X, to give M–Y and X–H. Here M is Si, X is O, and Y is the molecule's S. In a silicate X may have no second Si, so that the reaction there cuts no bridge between two Si. Energies over the free gas include the strain of making room in a cell of fixed volume, which a surface would spare, and which can outweigh the bonds' own energies in a dense film or for a large molecule. The molecule reacts alone, inside the film. A second molecule, a surface, a charge or a radical can lower the barrier greatly. Other reactions, as where H goes to an atom that isn't bonded to M, weren't searched, and may be easier or end lower. These products too may lie lower once they have moved further apart. The top is the path's highest saddle, and the barrier counts from the lowest minimum found before it, which is usually the intact molecule near the bond or bound to M. Its way through the film to that minimum isn't included, and may be the slower step. The potential also proposed other forms of the molecule and of the products near the path's two ends, and the ways between those and the path weren't followed. The energy of reaction is that of the products' lowest form found. Where the film relaxed lower once the gas was taken away, energies count from that. Rates are for one bond, by harmonic transition-state theory, with no tunnelling or back reaction. Only the molecule, M, X and X's own H vibrate, none more softly than 60 cm⁻¹. A prefactor goes with the barrier as given, and so holds the zero-point term. The rate at 1 bar is the rate once there times the chance that a molecule is there, in equilibrium with an ideal gas, and free energies have each gas at 1 bar. The film needn't last at these temperatures.", "search": "The cells have 217 such bonds. The potential searched 24 at random, and 24 more whose tops or products were their cell's lowest in a quicker look at the rest. At the random ones it found a saddle at 18, products that didn't last at 5 and no path at 1. Those counts aren't DFT's.", "summary_eV": {"the lowest top over the free gas": {"r²SCAN+rVV10": 0.08, "r²SCAN": 0.48, "rev-vdW-DF2": 0.09, "PBE0-D3(BJ)": 0.18, "note": "Of the 6 bonds studied, the molecule splits at another bond first at 2. M and X stay bonded. The path's stretches weren't all joined by saddles' own descents, so it may have a further hump."}, "the barrier at the bond with the lowest top": {"r²SCAN+rVV10": 0.7, "r²SCAN": 0.71, "rev-vdW-DF2": 0.56, "PBE0-D3(BJ)": 0.83, "note": "Of the 6 bonds studied, the molecule splits at another bond first at 2. M and X stay bonded. The path's stretches weren't all joined by saddles' own descents, so it may have a further hump."}, "the lowest energy of reaction": {"r²SCAN+rVV10": -0.25, "r²SCAN": 0.15, "rev-vdW-DF2": -0.11, "PBE0-D3(BJ)": -0.4, "note": "M and X stay bonded."}, "a typical top over the free gas": {"r²SCAN+rVV10": 2.25, "r²SCAN": 2.66, "rev-vdW-DF2": 2.24, "PBE0-D3(BJ)": 2.17, "note": "It's over 2 bonds. Of the 3 typical bonds studied, the molecule splits at another bond first at 1. A doubt at one of them: The path's own end is only 0.10 eV under its top, so the way on to the products' lowest form may pass higher."}, "a typical barrier": {"r²SCAN+rVV10": 2.27, "r²SCAN": 2.27, "rev-vdW-DF2": 2.12, "PBE0-D3(BJ)": 2.23, "note": "It's over 2 bonds. Of the 3 typical bonds studied, the molecule splits at another bond first at 1. A doubt at one of them: The path's own end is only 0.10 eV under its top, so the way on to the products' lowest form may pass higher."}, "a typical energy of reaction": {"r²SCAN+rVV10": 1.32, "r²SCAN": 1.74, "rev-vdW-DF2": 1.35, "PBE0-D3(BJ)": 1.24, "note": "It's over 3 bonds."}}, "methods_agree_on": {"the sign of the lowest energy of reaction": false, "the sign of a typical energy of reaction": true, "the order of the bonds' tops": true, "the order of their energies of reaction": false}, "bonds": [{"cell": 1, "atoms_M_and_X": [100, 30], "chosen_for": "being typical", "outcome": "The path has one saddle. The products' lowest form is 1.22 eV under the path's own end.", "over_the_free_gas_and_the_bare_film_eV": {"before the top": {"r²SCAN+rVV10": -0.01, "r²SCAN": 0.39, "rev-vdW-DF2": 0.12, "PBE0-D3(BJ)": -0.06}, "top": {"r²SCAN+rVV10": 2.5, "r²SCAN": 2.91, "rev-vdW-DF2": 2.45, "PBE0-D3(BJ)": 2.45}, "products": {"r²SCAN+rVV10": 0.82, "r²SCAN": 1.28, "rev-vdW-DF2": 0.65, "PBE0-D3(BJ)": 0.9}}, "barrier_eV": {"r²SCAN+rVV10": 2.51, "r²SCAN": 2.52, "rev-vdW-DF2": 2.33, "PBE0-D3(BJ)": 2.51}, "r²SCAN+rVV10": {"zero-point_energies_to_add_eV": {"before the top": 0.12, "top": 0.01, "products": 0.16}, "top's_imaginary_wavenumber_with_the_rest_of_the_film_held_per_cm": 601, "bare_film": {"M's_neighbours_Å": "O 1.60, O 1.62, O 1.62, O 1.63", "X's_neighbours_Å": "Si 1.62, Si 1.62", "angles_at_X_from_M_degrees": [138], "distances_Å": {"M–X": 1.62}, "Bader_charges": {"M": 3.26, "X": -1.63}, "gap_at_Γ_eV": {"r²SCAN+rVV10": 4.64, "PBE0-D3(BJ)": 6.57}}, "before the top": {"distances_Å": {"M–X": 1.62, "M–Y": 4.18, "Y–H": 1.33, "X–H": 2.69}, "Bader_charges": {"M": 3.26, "X": -1.63, "Y": 0.09, "H": -0.03}, "Y's_neighbours_Å": "H 1.33, H 1.34", "gap_at_Γ_eV": {"r²SCAN+rVV10": 2.94, "PBE0-D3(BJ)": 4.56}}, "top": {"distances_Å": {"M–X": 1.85, "M–Y": 2.38, "Y–H": 1.65, "X–H": 1.17}, "Bader_charges": {"M": 3.16, "X": -1.53, "Y": -0.44, "H": 0.49}, "gap_at_Γ_eV": {"r²SCAN+rVV10": 3.53, "PBE0-D3(BJ)": 5.17}}, "products": {"distances_Å": {"M–X": 3.44, "M–Y": 2.13, "Y–H": 2.02, "X–H": 1.0}, "Bader_charges": {"M": 3.13, "X": -1.46, "Y": -0.66, "H": 0.62}, "Y's_neighbours_Å": "H 1.34, Si 2.13", "other_bonds_changed": {"made": {"Hf–O(X)": 1, "Hf–O": 2, "O–Si": 1}, "parted": {"Hf–O": 1}}, "gap_at_Γ_eV": {"r²SCAN+rVV10": 3.91, "PBE0-D3(BJ)": 5.62}}, "atoms_about_M_at_the_top_Å": "Si(M) 0.00 0.00 0.00; O -0.07 1.21 1.06; O 0.17 0.80 -1.44; O 1.53 -0.65 -0.01; O(X) -0.52 -1.46 1.02; H(H) -1.43 -1.58 0.29; S(Y) -2.13 -0.63 -0.86; H -1.54 -1.22 -1.90; Si 2.94 0.02 -0.45; Si -0.99 -1.76 2.57; O -3.05 0.49 1.45; O -1.07 -0.30 3.26; O -2.52 -2.29 2.50; O -1.21 -4.13 0.33; O -0.11 -3.01 3.12", "rates": {"25 °C": {"log10_prefactor_per_s": 14.2, "log10_rate_once_there_per_s": -28.3, "log10_rate_at_1_bar_per_s": -38.0, "its_range_over_the_methods": [-44.9, -37.1], "free_energy_of_reaction_eV": 1.47}, "400 °C": {"log10_prefactor_per_s": 13.3, "log10_rate_once_there_per_s": -5.5, "log10_rate_at_1_bar_per_s": -14.3, "its_range_over_the_methods": [-17.4, -13.9], "free_energy_of_reaction_eV": 2.13}, "900 °C": {"log10_prefactor_per_s": 13.1, "log10_rate_once_there_per_s": 2.3, "log10_rate_at_1_bar_per_s": -6.0, "its_range_over_the_methods": [-7.8, -5.8], "free_energy_of_reaction_eV": 2.97}}}}, {"cell": 1, "atoms_M_and_X": [104, 77], "chosen_for": "being typical", "no_result": "r²SCAN+rVV10 gave no result here. The search hadn't ended after 240 DFT calculations."}, {"cell": 1, "atoms_M_and_X": [106, 34], "chosen_for": "being typical", "outcome": "The path has one saddle. The barrier counts from another minimum of the molecule's, which lies 0.28 eV under the path's start. That minimum was found close by in another search, which may not be among these runs. The products' lowest form is 0.47 eV under the path's own end. M and X are still bonded at the path's end, so any barrier to their parting isn't included.", "over_the_free_gas_and_the_bare_film_eV": {"before the top": {"r²SCAN+rVV10": -0.01, "r²SCAN": 0.39, "rev-vdW-DF2": 0.12, "PBE0-D3(BJ)": -0.06}, "top": {"r²SCAN+rVV10": 2.01, "r²SCAN": 2.4, "rev-vdW-DF2": 2.03, "PBE0-D3(BJ)": 1.9}, "products": {"r²SCAN+rVV10": 1.4, "r²SCAN": 1.81, "rev-vdW-DF2": 1.53, "PBE0-D3(BJ)": 1.28}}, "barrier_eV": {"r²SCAN+rVV10": 2.02, "r²SCAN": 2.02, "rev-vdW-DF2": 1.92, "PBE0-D3(BJ)": 1.96}, "r²SCAN+rVV10": {"zero-point_energies_to_add_eV": {"before the top": 0.12, "top": 0.03, "products": 0.16}, "top's_imaginary_wavenumber_with_the_rest_of_the_film_held_per_cm": 500, "bare_film": {"M's_neighbours_Å": "O 1.63, O 1.63, O 1.65, O 1.66", "X's_neighbours_Å": "Si 1.66, Hf 2.11, Hf 2.12", "angles_at_X_from_M_degrees": [100, 101], "distances_Å": {"M–X": 1.66}, "Bader_charges": {"M": 3.21, "X": -1.45}, "gap_at_Γ_eV": {"r²SCAN+rVV10": 4.64, "PBE0-D3(BJ)": 6.57}}, "before the top": {"distances_Å": {"M–X": 1.66, "M–Y": 3.59, "Y–H": 1.33, "X–H": 2.44}, "Bader_charges": {"M": 3.21, "X": -1.45, "Y": 0.09, "H": -0.03}, "Y's_neighbours_Å": "H 1.33, H 1.34", "gap_at_Γ_eV": {"r²SCAN+rVV10": 2.94, "PBE0-D3(BJ)": 4.56}}, "top": {"distances_Å": {"M–X": 1.77, "M–Y": 2.35, "Y–H": 1.77, "X–H": 1.1}, "Bader_charges": {"M": 3.14, "X": -1.43, "Y": -0.49, "H": 0.57}, "gap_at_Γ_eV": {"r²SCAN+rVV10": 3.67, "PBE0-D3(BJ)": 5.27}}, "products": {"distances_Å": {"M–X": 2.95, "M–Y": 2.12, "Y–H": 2.36, "X–H": 0.97}, "Bader_charges": {"M": 3.1, "X": -1.3, "Y": -0.67, "H": 0.64}, "Y's_neighbours_Å": "H 1.35, Si 2.12", "other_bonds_changed": {"made": {"Hf–O": 3}, "parted": {"Hf–O": 2}}, "gap_at_Γ_eV": {"r²SCAN+rVV10": 3.64, "PBE0-D3(BJ)": 5.3}}, "atoms_about_M_at_the_top_Å": "Si(M) 0.00 0.00 0.00; O -0.60 0.00 -1.55; O 0.62 -1.10 1.12; O -1.51 0.40 0.72; O(X) 0.66 1.45 0.77; H(H) 1.40 1.64 -0.03; S(Y) 1.98 0.44 -1.19; O -1.40 -2.27 -0.79; Si -1.48 -1.23 -2.04; H 2.89 0.29 -0.22; Hf 1.69 0.24 2.40; Hf -0.89 2.25 1.89; O 3.16 1.44 1.92; O 0.79 2.28 3.19; O 0.12 4.30 1.23; O 2.59 1.75 -3.76", "rates": {"25 °C": {"log10_prefactor_per_s": 14.0, "log10_rate_once_there_per_s": -20.2, "log10_rate_at_1_bar_per_s": -29.9, "its_range_over_the_methods": [-36.6, -28.0], "free_energy_of_reaction_eV": 2.05}, "400 °C": {"log10_prefactor_per_s": 13.3, "log10_rate_once_there_per_s": -1.8, "log10_rate_at_1_bar_per_s": -10.7, "its_range_over_the_methods": [-13.6, -9.8], "free_energy_of_reaction_eV": 2.68}, "900 °C": {"log10_prefactor_per_s": 13.1, "log10_rate_once_there_per_s": 4.4, "log10_rate_at_1_bar_per_s": -3.9, "its_range_over_the_methods": [-5.6, -3.4], "free_energy_of_reaction_eV": 3.48}}}, "doubts": ["Some of these results are doubtful; see the notes after them."], "notes_on_the_results": {"doubts": ["The path's own end is only 0.10 eV under its top, so the way on to the products' lowest form may pass higher."]}}, {"cell": 2, "atoms_M_and_X": [95, 31], "chosen_for": "being typical", "outcome": "By DFT, the molecule splits at another bond first, so only these products are given, as DFT relaxed them from the potential's.", "over_the_free_gas_and_the_bare_film_eV": {"products": {"r²SCAN+rVV10": 1.75, "r²SCAN": 2.15, "rev-vdW-DF2": 1.86, "PBE0-D3(BJ)": 1.55}}, "r²SCAN+rVV10": {"zero-point_energies_to_add_eV": {"products": 0.16}, "bare_film": {"M's_neighbours_Å": "O 1.60, O 1.62, O 1.65, O 1.67", "X's_neighbours_Å": "Si 1.65, Hf 2.05, Hf 2.59", "angles_at_X_from_M_degrees": [95, 127], "distances_Å": {"M–X": 1.65}, "Bader_charges": {"M": 3.23, "X": -1.5}, "gap_at_Γ_eV": {"r²SCAN+rVV10": 4.76, "PBE0-D3(BJ)": 6.71}}, "products": {"distances_Å": {"M–X": 3.07, "M–Y": 2.18, "Y–H": 2.1, "X–H": 0.98}, "Bader_charges": {"M": 3.13, "X": -1.32, "Y": -0.78, "H": 0.61}, "Y's_neighbours_Å": "H 1.35, Si 2.18, Hf 2.65", "other_bonds_changed": {"made": {"Hf–S(Y)": 1}}, "gap_at_Γ_eV": {"r²SCAN+rVV10": 4.64, "PBE0-D3(BJ)": 6.46}}, "atoms_about_M_in_the_products_Å": "Si(M) 0.00 0.00 0.00; O -0.57 0.11 1.47; O -0.72 -1.01 -1.01; O 1.65 -0.23 -0.07; S(Y) 0.22 2.13 -0.41; H(H) 0.87 1.24 -2.21; Si 2.49 0.13 1.31; Si -0.08 -2.48 -1.45; H -0.94 2.61 -0.92; Hf -0.48 2.05 2.14; O 1.79 1.43 2.03; O(X) 0.82 0.56 -2.91; O 1.36 -2.17 -2.11; Hf 2.65 -0.80 -2.67; Hf -0.89 0.93 -3.94; O 3.55 0.93 -2.09; O 2.18 3.30 -1.66; O -2.39 3.39 -1.10; Si 3.22 2.43 -2.46; O 0.04 3.02 -4.14; O 2.70 2.30 -4.08; O 2.82 -0.39 -4.69; O 0.49 0.00 -5.83", "rates": {"25 °C": {"free_energy_of_reaction_eV": 2.4}, "400 °C": {"free_energy_of_reaction_eV": 3.06}, "900 °C": {"free_energy_of_reaction_eV": 3.9}}}}, {"cell": 3, "atoms_M_and_X": [101, 34], "chosen_for": "a low top", "outcome": "By DFT, the molecule splits at another bond first, so only these products are given, as DFT relaxed them from the potential's. M and X stay bonded in the products.", "over_the_free_gas_and_the_bare_film_eV": {"products": {"r²SCAN+rVV10": -0.25, "r²SCAN": 0.15, "rev-vdW-DF2": -0.11, "PBE0-D3(BJ)": -0.4}}, "r²SCAN+rVV10": {"zero-point_energies_to_add_eV": {"products": 0.16}, "bare_film": {"M's_neighbours_Å": "O 1.60, O 1.61, O 1.61, O 1.68", "X's_neighbours_Å": "Si 1.60, Si 1.68", "angles_at_X_from_M_degrees": [130], "distances_Å": {"M–X": 1.6}, "Bader_charges": {"M": 3.25, "X": -1.63}, "gap_at_Γ_eV": {"r²SCAN+rVV10": 4.79, "PBE0-D3(BJ)": 6.72}}, "products": {"distances_Å": {"M–X": 1.86, "M–Y": 2.16, "Y–H": 3.04, "X–H": 1.0}, "Bader_charges": {"M": 3.14, "X": -1.54, "Y": -0.67, "H": 0.67}, "Y's_neighbours_Å": "H 1.34, Si 2.16", "gap_at_Γ_eV": {"r²SCAN+rVV10": 4.54, "PBE0-D3(BJ)": 6.27}}, "atoms_about_M_in_the_products_Å": "Si(M) 0.00 0.00 0.00; O -1.23 -0.72 -0.78; O 0.26 1.59 -0.34; O 1.28 -0.25 -1.24; O(X) -1.11 0.57 1.38; S(Y) 1.12 -1.14 1.44; H(H) -0.66 1.27 1.93; H 0.19 -1.18 2.40; Si -2.43 -0.07 2.30; O -2.38 -1.64 2.19; O -0.41 2.40 3.15; O -3.66 0.80 1.72; O -2.23 3.48 0.69; O -1.97 0.46 3.78; Si 0.62 3.68 3.09; Si -1.44 1.89 4.31", "rates": {"25 °C": {"free_energy_of_reaction_eV": 0.38}, "400 °C": {"free_energy_of_reaction_eV": 1.01}, "900 °C": {"free_energy_of_reaction_eV": 1.81}}}}, {"cell": 3, "atoms_M_and_X": [102, 43], "chosen_for": "a low top and low products", "outcome": "The path has 2 saddles. The barrier counts from another minimum of the molecule's, which lies 0.11 eV under the path's start. That minimum was found close by in another search, which may not be among these runs. The molecule rests on another atom than M, and the barrier includes its move from there, where it may split more easily. M and X stay bonded in the products.", "over_the_free_gas_and_the_bare_film_eV": {"before the top": {"r²SCAN+rVV10": -0.62, "r²SCAN": -0.23, "rev-vdW-DF2": -0.47, "PBE0-D3(BJ)": -0.64}, "top": {"r²SCAN+rVV10": 0.08, "r²SCAN": 0.48, "rev-vdW-DF2": 0.09, "PBE0-D3(BJ)": 0.18}, "products": {"r²SCAN+rVV10": -0.19, "r²SCAN": 0.21, "rev-vdW-DF2": -0.27, "PBE0-D3(BJ)": -0.1}}, "barrier_eV": {"r²SCAN+rVV10": 0.7, "r²SCAN": 0.71, "rev-vdW-DF2": 0.56, "PBE0-D3(BJ)": 0.83}, "r²SCAN+rVV10": {"zero-point_energies_to_add_eV": {"before the top": 0.09, "top": 0.01, "products": 0.14}, "top's_imaginary_wavenumber_with_the_rest_of_the_film_held_per_cm": 675, "each_step's_start,_saddle_and_end_over_the_path's_start,_at_the_search's_settings,_eV": [[0.0, 0.58, 0.51], [0.35, 0.36, 0.32]], "bare_film": {"M's_neighbours_Å": "O 1.61, O 1.63, O 1.63, O 1.64", "X's_neighbours_Å": "Si 1.61, Hf 1.96", "angles_at_X_from_M_degrees": [137], "distances_Å": {"M–X": 1.61}, "Bader_charges": {"M": 3.24, "X": -1.46}, "gap_at_Γ_eV": {"r²SCAN+rVV10": 4.79, "PBE0-D3(BJ)": 6.72}}, "before the top": {"distances_Å": {"M–X": 1.61, "M–Y": 3.58, "Y–H": 1.35, "X–H": 3.06}, "Bader_charges": {"M": 3.24, "X": -1.47, "Y": -0.03, "H": 0.02}, "Y's_neighbours_Å": "H 1.35, H 1.35, Hf 3.01", "other_bonds_changed": {"made": {"Hf–S(Y)": 1}}, "gap_at_Γ_eV": {"r²SCAN+rVV10": 4.25, "PBE0-D3(BJ)": 5.99}}, "top": {"distances_Å": {"M–X": 1.68, "M–Y": 3.07, "Y–H": 1.68, "X–H": 1.21}, "Bader_charges": {"M": 3.23, "X": -1.45, "Y": -0.49, "H": 0.48}, "other_bonds_changed": {"made": {"Hf–O": 3, "Hf–S(Y)": 1}, "parted": {"Hf–O": 4}}, "gap_at_Γ_eV": {"r²SCAN+rVV10": 3.88, "PBE0-D3(BJ)": 5.59}}, "products": {"distances_Å": {"M–X": 1.79, "M–Y": 2.45, "Y–H": 2.61, "X–H": 0.98}, "Bader_charges": {"M": 3.15, "X": -1.44, "Y": -0.59, "H": 0.68}, "Y's_neighbours_Å": "H 1.34, Si 2.45, Hf 2.82", "other_bonds_changed": {"made": {"Hf–O": 3, "Hf–S(Y)": 1}, "parted": {"Hf–O": 4}}, "gap_at_Γ_eV": {"r²SCAN+rVV10": 3.9, "PBE0-D3(BJ)": 5.59}}, "atoms_about_M_at_the_top_Å": "Si(M) 0.00 0.00 0.00; O 0.62 0.84 -1.23; O 0.41 0.84 1.32; O 0.63 -1.50 -0.03; O(X) -1.66 -0.04 -0.22; H(H) -1.89 -0.83 0.67; S(Y) -1.51 -1.72 2.04; Hf -2.77 1.17 -1.57; H -2.11 -0.78 2.79; O -0.58 -3.85 0.15; O -4.27 -1.62 2.81; Hf -3.46 -3.43 2.53", "rates": {"25 °C": {"log10_prefactor_per_s": 13.7, "log10_rate_once_there_per_s": 1.8, "log10_rate_at_1_bar_per_s": 1.8, "its_range_over_the_methods": [-3.8, 2.7], "free_energy_of_reaction_eV": 0.43}, "400 °C": {"log10_prefactor_per_s": 13.0, "log10_rate_once_there_per_s": 7.7, "log10_rate_at_1_bar_per_s": 3.8, "its_range_over_the_methods": [0.8, 3.8], "free_energy_of_reaction_eV": 1.04}, "900 °C": {"log10_prefactor_per_s": 12.8, "log10_rate_once_there_per_s": 9.8, "log10_rate_at_1_bar_per_s": 4.3, "its_range_over_the_methods": [2.6, 4.3], "free_energy_of_reaction_eV": 1.8}}}, "doubts": ["Some of these results are doubtful; see the notes after them."], "notes_on_the_results": {"doubts": ["The path's stretches weren't all joined by saddles' own descents, so it may have a further hump."]}}, {"cell": 3, "atoms_M_and_X": [102, 51], "chosen_for": "a low top", "outcome": "The path has 2 saddles. The barrier counts from another minimum of the molecule's, which lies 0.11 eV under the path's start. The molecule rests on another atom than M, and the barrier includes its move from there, where it may split more easily. With the rest of the film held, the reacting atoms have no unstable vibration at the top, so their softest stands in for it, and any rate is rougher.", "over_the_free_gas_and_the_bare_film_eV": {"before the top": {"r²SCAN+rVV10": -0.62, "r²SCAN": -0.23, "rev-vdW-DF2": -0.47, "PBE0-D3(BJ)": -0.64}, "top": {"r²SCAN+rVV10": 0.96, "r²SCAN": 1.37, "rev-vdW-DF2": 0.83, "PBE0-D3(BJ)": 1.05}, "products": {"r²SCAN+rVV10": 0.23, "r²SCAN": 0.63, "rev-vdW-DF2": 0.18, "PBE0-D3(BJ)": 0.25}}, "barrier_eV": {"r²SCAN+rVV10": 1.58, "r²SCAN": 1.61, "rev-vdW-DF2": 1.3, "PBE0-D3(BJ)": 1.69}, "r²SCAN+rVV10": {"zero-point_energies_to_add_eV": {"before the top": 0.09, "top": 0.12, "products": 0.13}, "each_step's_start,_saddle_and_end_over_the_path's_start,_at_the_search's_settings,_eV": [[0.0, 0.73, 0.67], [0.67, 1.45, 0.73]], "bare_film": {"M's_neighbours_Å": "O 1.61, O 1.63, O 1.63, O 1.64", "X's_neighbours_Å": "Si 1.63, Hf 1.95", "angles_at_X_from_M_degrees": [121], "distances_Å": {"M–X": 1.63}, "Bader_charges": {"M": 3.24, "X": -1.44}, "gap_at_Γ_eV": {"r²SCAN+rVV10": 4.79, "PBE0-D3(BJ)": 6.72}}, "before the top": {"distances_Å": {"M–X": 1.63, "M–Y": 3.58, "Y–H": 1.35, "X–H": 2.62}, "Bader_charges": {"M": 3.24, "X": -1.44, "Y": -0.03, "H": 0.02}, "Y's_neighbours_Å": "H 1.35, H 1.35, Hf 3.01", "other_bonds_changed": {"made": {"Hf–S(Y)": 1}}, "gap_at_Γ_eV": {"r²SCAN+rVV10": 4.25, "PBE0-D3(BJ)": 5.99}}, "top": {"distances_Å": {"M–X": 2.53, "M–Y": 2.23, "Y–H": 2.93, "X–H": 0.98}, "Bader_charges": {"M": 3.08, "X": -1.3, "Y": -0.7, "H": 0.66}, "other_bonds_changed": {"made": {"Hf–O": 2}, "parted": {"Hf–O": 3}}, "gap_at_Γ_eV": {"r²SCAN+rVV10": 4.04, "PBE0-D3(BJ)": 5.76}}, "products": {"distances_Å": {"M–X": 3.24, "M–Y": 2.15, "Y–H": 3.74, "X–H": 0.97}, "Bader_charges": {"M": 3.13, "X": -1.27, "Y": -0.78, "H": 0.66}, "Y's_neighbours_Å": "H 1.36, Si 2.15, Hf 2.78", "other_bonds_changed": {"made": {"Hf–O": 2, "Hf–S(Y)": 1}, "parted": {"Hf–O": 2}}, "gap_at_Γ_eV": {"r²SCAN+rVV10": 4.51, "PBE0-D3(BJ)": 6.33}}, "atoms_about_M_at_the_top_Å": "Si(M) 0.00 0.00 0.00; O -1.49 0.33 -0.53; O 0.79 -1.39 -0.34; O 0.96 1.01 -0.91; S(Y) -0.47 -0.77 2.04; O(X) 0.47 2.04 1.42; H -1.35 0.20 2.38; H(H) -0.22 2.15 2.11; Hf 2.38 2.43 1.31; O -1.74 1.93 3.38; Si -1.04 1.47 4.78; O 0.54 1.77 4.76; O -0.57 4.63 3.49", "rates": {"25 °C": {"log10_prefactor_per_s": 12.0, "log10_rate_once_there_per_s": -14.8, "log10_rate_at_1_bar_per_s": -14.8, "its_range_over_the_methods": [-20.6, -11.4], "free_energy_of_reaction_eV": 0.83}, "400 °C": {"log10_prefactor_per_s": 12.3, "log10_rate_once_there_per_s": 0.4, "log10_rate_at_1_bar_per_s": -3.5, "its_range_over_the_methods": [-6.6, -2.5], "free_energy_of_reaction_eV": 1.44}, "900 °C": {"log10_prefactor_per_s": 12.4, "log10_rate_once_there_per_s": 5.6, "log10_rate_at_1_bar_per_s": 0.2, "its_range_over_the_methods": [-1.6, 0.8], "free_energy_of_reaction_eV": 2.19}}}}], "run_times": ["r²SCAN+rVV10 relaxation of the film alone, in VASP, 3 runs (108 atoms): 361 to 947 s each on 16 vCPUs (AMD EPYC).", "a search for the reaction's paths with the learned potential PET-MAD and D3(BJ), 3 runs (111 atoms): 4,964 to 6,428 s each on 8 vCPUs (Intel Xeon).", "r²SCAN+rVV10 search for the saddle and its two sides, in VASP, with the learned potential PET-MAD choosing the steps, 7 runs (111 atoms): 2,178 to 19,421 s each on 16 vCPUs (AMD EPYC, Intel Xeon).", "r²SCAN+rVV10 relaxation of the products, in VASP, with the learned potential PET-MAD choosing the steps, 7 runs (111 atoms): 207 to 688 s each on 16 vCPUs (AMD EPYC, Intel Xeon).", "single points in r²SCAN+rVV10, then rev-vdW-DF2, then r²SCAN, then PBE0-D3(BJ), in VASP, 16 runs (3 to 111 atoms): 213 to 4,166 s each on 16 vCPUs (AMD EPYC, Intel Xeon).", "r²SCAN+rVV10 vibrations of the reacting atoms, by finite differences, in VASP, 20 runs (108 to 111 atoms): 620 to 2,899 s each on 16 vCPUs (AMD EPYC, Intel Xeon).", "r²SCAN+rVV10 single points with no spin, opposed spins and as a triplet, in VASP, 10 runs (111 atoms): 856 to 3,645 s each on 16 vCPUs (AMD EPYC, Intel Xeon).", "r²SCAN+rVV10 relaxation of the film once the gas is taken out, in VASP, with the learned potential PET-MAD choosing the steps, 6 runs (108 atoms): 403 to 1,993 s each on 16 vCPUs (AMD EPYC, Intel Xeon).", "r²SCAN+rVV10 relaxation and vibrations of the free gas, in VASP (3 atoms): 383 s on 16 vCPUs (AMD EPYC)."]}